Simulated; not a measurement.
{"material": "amorphous Hf₈₅Mg₁₀La₅ oxide", "nominal_atomic_percent": {"Hf": 29.57, "La": 1.74, "Mg": 3.48, "O": 65.22}, "how_its_cells_were_made": "The learned potential PET-MAD-S 1.6 cooled 6 melts of about 100 atoms (starting temperature 4200 to 4500 K) at 93 to 98 K/ps, with its pressure corrected to DFT's, to 45% of their starting temperature, and then to 300 K in a few ps. VASP, in r²SCAN+rVV10 without spin, then relaxed each glass's atoms and volume at 0 K. Springs kept the hot anions from pairing. So fast a quench leaves more disorder than a real glass has, and the composition may really crystallise or unmix.", "cell": "Number 4 of 6. One cell's values scatter about the glass's.", "atoms_in_the_cell": {"Hf": 30, "La": 2, "Mg": 3, "O": 66}, "structure": {"method": "A learned potential's quench, last relaxed in r²SCAN+rVV10 by our DFT code.", "cubic_cell_side_angstrom": 10.822, "positions_angstrom": {"Hf": [[9.12, 2.76, 4.66], [4.52, 8.22, 6.04], [9.31, 9.95, 8.98], [1.34, 8.56, 6.88], [1.29, 3.82, 9.42], [6.72, 8.08, 0.25], [9.43, 6.16, 8.93], [3.48, 8.03, 2.79], [8.43, 2.95, 8.64], [6.74, 4.1, 0.15], [8.73, 5.65, 3.01], [1.44, 0.54, 10.05], [3.49, 0.88, 6.51], [7.14, 5.96, 5.77], [8.77, 9.56, 5.41], [4.18, 5.81, 10.62], [1.31, 5.79, 1.55], [4.17, 9.65, 9.34], [0.3, 7.99, 3.81], [3.8, 1.57, 1.31], [6.8, 0.72, 0.39], [1.03, 0.17, 3.8], [9.93, 8.4, 0.93], [5.99, 0.68, 3.55], [6.24, 2.53, 6.29], [6.58, 8.23, 3.51], [1.54, 7.74, 9.93], [4.01, 5.01, 7.07], [10.78, 1.22, 6.9], [0.61, 2.79, 1.93]], "La": [[4.42, 4.66, 3.37], [1.03, 5.0, 5.6]], "Mg": [[9.43, 0.47, 1.74], [4.59, 2.47, 8.99], [6.98, 8.03, 7.76]], "O": [[5.49, 6.51, 7.05], [8.03, 7.88, 1.74], [4.64, 2.23, 3.06], [0.34, 4.16, 0.5], [2.09, 5.67, 10.3], [3.17, 4.64, 5.29], [0.12, 1.23, 0.55], [8.34, 6.55, 7.29], [7.78, 4.64, 1.65], [6.49, 2.31, 8.3], [7.5, 10.04, 3.95], [0.1, 9.46, 10.25], [4.44, 7.09, 4.24], [3.4, 6.31, 1.66], [5.25, 9.05, 7.78], [7.57, 1.08, 2.13], [7.88, 2.4, 10.57], [1.41, 7.94, 1.12], [10.33, 1.47, 3.26], [3.72, 7.77, 10.09], [2.04, 9.28, 3.5], [5.39, 8.13, 1.79], [8.21, 3.09, 6.65], [0.45, 7.23, 5.66], [2.45, 2.43, 10.64], [3.75, 0.65, 8.48], [8.56, 10.24, 0.18], [1.66, 1.01, 5.59], [9.37, 1.12, 8.54], [10.72, 2.96, 5.87], [6.83, 6.18, 3.71], [6.16, 6.31, 10.51], [10.27, 4.26, 8.64], [0.1, 10.12, 7.67], [8.33, 8.0, 9.63], [6.02, 9.81, 10.26], [7.92, 4.79, 9.44], [10.44, 6.74, 10.63], [3.08, 10.7, 0.17], [9.25, 0.76, 5.63], [2.18, 9.33, 8.8], [6.72, 8.07, 5.61], [3.04, 9.67, 6.24], [4.94, 4.38, 1.03], [5.24, 0.17, 1.7], [8.68, 4.86, 4.89], [5.33, 2.11, 10.79], [4.94, 9.48, 3.98], [2.96, 7.12, 6.82], [10.42, 9.64, 2.48], [1.79, 6.65, 3.48], [8.26, 9.48, 7.35], [10.34, 6.71, 2.33], [5.8, 4.41, 5.76], [0.35, 7.32, 8.28], [2.05, 4.09, 2.49], [0.06, 9.62, 5.16], [2.09, 4.6, 7.76], [9.0, 7.79, 4.3], [2.07, 1.3, 2.52], [7.14, 2.21, 4.45], [10.09, 3.97, 3.1], [4.47, 4.5, 9.09], [1.14, 1.89, 8.49], [5.25, 0.81, 5.6], [4.19, 2.78, 6.98]]}}, "density": {"method": "The volume that VASP's r²SCAN+rVV10 gave after the learned potential's quench.", "known_error": "It was 4% from the measured density (root mean square) in 45 oxide glasses and dense films.", "g_per_cm3": 8.86}, "thermal_conductivity": {"method": "Calculated by the harmonic theory of Allen and Feldman, in r²SCAN+rVV10 without spin, by our plane-wave PAW DFT code. That relaxed the cell's atoms again at its volume, to 0.003 eV/Å, and found its force constants by perturbation theory, at 500 eV and Γ. They were interpolated to 4×4×4 wavevectors, with the long-ranged forces of the Born charges. A mode's diffusivity sums its couplings to the others by the heat flux, and we gave that sum's delta function a Gaussian's standard deviation of 1.1 meV, which is four spacings of the lower half of the modes. The modes have Bose–Einstein statistics, and the structure is frozen at every temperature. Anharmonicity, the long free paths of sound waves, any electrons' heat and a film's interfaces are left out.", "known_error": "It usually reads low, and it failed its check on films. For about 55 bulk oxide glasses at room temperature, it gave a median 0.8 of the measured value, and 0.65 to 1.1 for eight in ten. About a quarter of those were measured as diffusivities, which we multiplied by our own heat capacities. For 19 oxide and nitride films the median was 0.8 too, but that range was 0.5 to 1.6, and it predicted the changes between one laboratory's films no better than assuming none. In–Zn and In–Ga–Zn oxides read 0.45 to 0.75, and no oxide of Hf or Zr could be checked. Other temperatures are nearly unchecked, and the cold values can be much lower still, as Si₃N₄'s was at 100 K.", "cautions": ["Some of these results are doubtful; see the notes after them."], "at_300_k_w_per_m_k": 0.838, "along_x_y_and_z_at_300_k_w_per_m_k": [0.871, 0.809, 0.833], "by_temperature_w_per_m_k": {"100 K": 0.418, "150 K": 0.574, "200 K": 0.692, "250 K": 0.777, "300 K": 0.838, "400 K": 0.912, "500 K": 0.953, "600 K": 0.977}, "notes_on_the_results": {"cautions": ["In this cell, some interpolated modes away from Γ are imaginary, and are left out."]}}, "dielectric_response": {"method": "Perturbation theory in r²SCAN+rVV10 by our DFT code, on a shifted 2×2×2 mesh, with the ions' part from the harmonic modes at Γ. One soft mode can dominate that part in a cell.", "known_error": "These weren't themselves checked against measurements. In 356 oxide cells both constants were a median 2% above those of a method in VASP, whose static constant erred by about 25% against measured oxides. That one was 1.6 to 1.8 times too high for five of nine films with much La or Zr, and only 0.4 to 0.6 of the four highest measured constants, those of Nb₂O₅, SrTa₂O₆, LaLuO₃ and a bismuth borate.", "electronic_dielectric_constant": 4.28, "static_dielectric_constant": 25.6, "mean_born_charges_e": {"Hf": 4.92, "La": 4.37, "Mg": 2.19, "O": -2.47}}, "run_times": ["r²SCAN+rVV10 relaxation, perturbation theory with a field and Allen–Feldman sums in our DFT code (101 atoms): 894 s on 16 vCPUs (AMD EPYC)."]}